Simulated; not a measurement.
{"material": "Sn(100) on CeO₂(111) (fluorite structure)", "family": "metal films on oxides and halides", "design": {"metal": "Sn(100)", "substrate": "CeO2(111)"}, "interface": "Sn(100) on CeO₂(111) (fluorite structure)", "metal_structure": "β-tin", "model": "A clean film on a clean face, at 0 K. It is strained to a common cell with at least six of its atoms to a layer, and never to a smaller one or a multiple of that, even where the two lattices match, so it usually meets the face at many different sites. The work of adhesion is the work to part them, or twice the metal's surface energy if that is less. The contact angle follows from it by the Young–Dupré equation.", "method": "r²SCAN+rVV10 with PAW at 450 eV, in the DFT code. The learned potential PET-MAD searched for the face's reconstruction and the film's placing, and DFT relaxed the lowest that it found, with the ceramic's lower half held and the film's outer layers rigid. There is no dipole correction. Each material's crystal and surface energy, and an insulator's band edges, were calculated once beforehand, and aren't among this design's timed runs.", "check_against_measurements": {"summary": "The work of adhesion was compared with published wetting, mostly read at second hand (Harding 1970, Ogino 1973, Li 1992, Gladkikh 2015, and others). Nearly all is of liquid drops, whose works were divided by 0.78, the median ratio of the liquids' measured tensions to the calculated surface energies. On 46 pairs, changes were 0.73 J/m² off, against 0.84 for predicting none, but changes of substrate alone were no better than predicting none, and Fe, Co and Ni on silica came out about 1 J/m² too low. So the least change is supported only for a change of metal. A single contact angle, fitted to all pairs, does better, at 0.60. Pairs that reacted in the laboratory were left out, though some are allowed here, such as Ti on MgO. The angle was not scored, and the height and the barrier are unchecked. Three pairs that were found later, on Y₂O₃ and BaTiO₃, were missed by 0.4 to 0.6 J/m², and leave those figures nearly as they are. Only 16 of the listed crystals were compared, so the rest are unchecked, as are films of Sb, Bi and compounds.", "properties": {"work of adhesion": {"bar": "missed, with an error in a change of 0.73 J/m² where at most 0.45 was allowed, and 73% of signs right where 80% were needed", "least_change_taken_as_resolved": "0.8 J/m²"}}, "failed": {"a work of adhesion's change between two substrates": "an error in a change of 0.68 J/m², against a bar of 0.45 and 0.60 for predicting no change"}}, "warnings": ["A barrier below about 1 eV may be no barrier at all, since r²SCAN's Fermi level stops near its own conduction edge, which lies up to 0.8 eV below HSE06's.", "There is no Hubbard U, and no spin unless the metal is a magnet, so electrons that pass to the oxide's cations are poorly described.", "To fit the cell, the film is strained by over 7% in one direction, far more than a thick film would hold. The work to part is that strained film's, while the metal's surface energy, which sets the contact angle and caps the work of adhesion, is the unstrained one."], "caution": "Some of these results are doubtful; see the notes after them.", "work_of_adhesion_J_per_m2": 0.82, "work_to_part_J_per_m2": 0.82, "work_to_part_before_sides_relax_J_per_m2": 1.55, "work_to_part_by_PET_MAD_J_per_m2": 0.73, "contact_angle_degrees": 68, "metal_surface_energy_J_per_m2": 0.59, "ceramic_surface_energy_mean_of_both_faces_J_per_m2": 1.06, "first_layer_above_highest_ceramic_atom_angstrom": 2.32, "first_layer_to_nearest_ceramic_atom": {"Sn–O": {"least_angstrom": 2.14, "mean_angstrom": 2.59}, "Sn–Ce": {"least_angstrom": 3.47, "mean_angstrom": 3.77}}, "in_the_top_angstrom_of_a_cell_of_the_bare_face": "1 O and 1 Ce", "area_angstrom2": 114.5, "film_principal_strains": [0.0932, -0.0568], "angle_as_laid_between_film_shortest_in_plane_bond_and_face_shortest_repeat_degrees": 0.0, "k_mesh": [3, 2, 1], "electron_barrier_with_HSE06_edges_eV": 0.79, "ceramic_HSE06_gap_on_its_mesh_eV": 3.7, "barrier_range_over_the_middle_atoms_eV": 0.43, "barrier_definition": "The bulk's HSE06 conduction edge, lined up on the electrostatic potential at the slab's middle atoms, less the slab's r²SCAN+rVV10 Fermi level. The range is the span of those atoms' line-ups. That span is between single sites of a thin, relaxed slab, and isn't the mean's error. In 173 test designs the innermost atoms alone moved the mean by at most about 0.25 eV.", "bulk_HSE06_and_r2SCAN_edges_seconds_on_16_CPUs": 5, "structure_relaxed_by_PET_MAD": {"cell_angstrom": [[7.666, 6.639, 0.0], [-5.75, 9.959, 0.0], [0.0, 0.0, 30.334]], "elements": ["O", "O", "O", "O", "O", "O", "O", "O", "O", "Ce", "Ce", "Ce", "Ce", "Ce", "Ce", "Ce", "Ce", "Ce", "O", "O", "O", "O", "O", "O", "O", "O", "O", "O", "O", "O", "O", "O", "O", "O", "O", "O", "Ce", "Ce", "Ce", "Ce", "Ce", "Ce", "Ce", "Ce", "Ce", "O", "O", "O", "O", "O", "O", "O", "O", "O", "O", "O", "O", "O", "O", "O", "O", "O", "O", "Ce", "Ce", "Ce", "Ce", "Ce", "Ce", "Ce", "Ce", "Ce", "O", "O", "O", "O", "O", "O", "O", "O", "O", "Sn", "Sn", "Sn", "Sn", "Sn", "Sn", "Sn", "Sn", "Sn", "Sn", "Sn", "Sn", "Sn", "Sn", "Sn", "Sn", "Sn", "Sn", "Sn", "Sn", "Sn", "Sn", "Sn", "Sn", "Sn", "Sn", "Sn", "Sn", "Sn", "Sn", "Sn", "Sn", "Sn", "Sn", "Sn", "Sn", "Sn", "Sn", "Sn", "Sn", "Sn", "Sn", "Sn", "Sn", "Sn", "Sn", "Sn", "Sn"], "positions_angstrom": [[-0.001, 8.852, 5.5], [1.915, 12.172, 5.5], [-3.835, 8.852, 5.5], [1.915, 5.532, 5.5], [3.832, 8.852, 5.5], [-1.918, 5.532, 5.5], [-1.918, 12.172, 5.5], [5.748, 5.532, 5.5], [-0.001, 2.213, 5.5], [-1.918, 7.746, 6.263], [-0.002, 11.066, 6.263], [1.915, 14.385, 6.263], [-0.002, 4.426, 6.263], [1.915, 7.746, 6.263], [3.832, 11.066, 6.263], [-3.835, 11.066, 6.263], [3.832, 4.426, 6.263], [5.748, 7.746, 6.263], [3.832, 13.278, 7.05], [-1.918, 9.959, 7.05], [-0.001, 13.278, 7.05], [5.749, 9.959, 7.05], [-0.001, 6.639, 7.05], [1.915, 9.959, 7.05], [7.665, 6.639, 7.05], [1.915, 3.319, 7.05], [3.832, 6.639, 7.05], [-1.918, 7.745, 8.576], [-0.001, 11.065, 8.576], [1.915, 14.385, 8.576], [-0.001, 4.426, 8.576], [1.915, 7.745, 8.576], [3.832, 11.065, 8.576], [-3.834, 11.065, 8.576], [3.832, 4.426, 8.576], [5.749, 7.745, 8.576], [-3.833, 6.639, 9.373], [-1.917, 9.959, 9.373], [-0.0, 13.279, 9.373], [-1.917, 3.32, 9.373], [-0.0, 6.639, 9.373], [1.917, 9.959, 9.373], [0.0, 0.0, 9.373], [1.917, 3.32, 9.373], [3.833, 6.639, 9.373], [0.008, 8.875, 10.231], [1.919, 12.175, 10.258], [-3.834, 8.852, 10.243], [1.901, 5.512, 10.268], [3.82, 8.846, 10.217], [-1.907, 5.529, 10.248], [-1.9, 12.172, 10.246], [5.746, 5.521, 10.232], [0.01, 2.23, 10.251], [3.825, 13.277, 11.84], [-1.914, 9.98, 11.827], [-0.001, 13.26, 11.853], [5.71, 9.919, 11.792], [-0.008, 6.702, 11.805], [1.942, 9.967, 11.84], [7.64, 6.644, 11.817], [1.967, 3.261, 11.859], [3.837, 6.649, 11.808], [0.004, 8.862, 12.499], [1.937, 12.185, 12.557], [-3.852, 8.854, 12.51], [1.868, 5.503, 12.545], [3.833, 8.84, 12.499], [-1.874, 5.521, 12.521], [-1.91, 12.163, 12.563], [5.735, 5.544, 12.495], [-0.012, 2.258, 12.55], [-1.934, 7.815, 13.561], [0.053, 11.038, 13.573], [1.879, 14.402, 13.57], [-0.028, 4.434, 13.275], [1.913, 7.714, 13.554], [3.939, 11.051, 13.578], [-3.862, 10.963, 13.599], [3.844, 4.472, 13.545], [5.726, 7.761, 13.59], [-1.83, 14.848, 15.634], [-0.406, 17.78, 15.695], [-3.296, 22.242, 16.688], [3.08, 20.153, 16.016], [-0.062, 24.928, 15.63], [2.224, 27.012, 15.609], [1.409, 14.794, 15.638], [3.399, 17.147, 15.673], [-1.165, 20.701, 15.6], [5.836, 18.657, 16.744], [1.274, 22.418, 16.364], [-3.659, 17.688, 15.682], [-0.832, 13.135, 19.193], [1.491, 15.068, 18.999], [-2.579, 18.726, 18.962], [4.017, 17.127, 18.96], [-0.132, 21.052, 18.952], [2.323, 23.282, 19.02], [-2.503, 15.605, 18.967], [0.346, 17.813, 18.926], [-4.23, 21.217, 19.175], [2.739, 19.889, 18.945], [-1.446, 23.857, 18.874], [1.097, 25.979, 18.969], [-1.852, 15.904, 21.9], [0.704, 18.117, 21.9], [-3.449, 21.99, 21.9], [3.259, 20.33, 21.9], [-0.893, 24.203, 21.9], [1.662, 26.416, 21.9], [0.864, 14.521, 21.9], [3.419, 16.734, 21.9], [-0.734, 20.607, 21.9], [5.974, 18.947, 21.9], [1.822, 22.82, 21.9], [-3.289, 18.394, 21.9], [-1.053, 12.861, 24.834], [1.502, 15.074, 24.834], [-2.65, 18.947, 24.834], [4.058, 17.287, 24.834], [-0.095, 21.16, 24.834], [2.461, 23.373, 24.834], [-2.49, 15.351, 24.834], [0.065, 17.564, 24.834], [-4.088, 21.437, 24.834], [2.62, 19.777, 24.834], [-1.532, 23.65, 24.834], [1.023, 25.863, 24.834]]}, "structure_relaxed_by_DFT": {"cell_angstrom": [[7.666, 6.639, 0.0], [-5.75, 9.959, 0.0], [0.0, 0.0, 30.334]], "elements": ["O", "O", "O", "O", "O", "O", "O", "O", "O", "Ce", "Ce", "Ce", "Ce", "Ce", "Ce", "Ce", "Ce", "Ce", "O", "O", "O", "O", "O", "O", "O", "O", "O", "O", "O", "O", "O", "O", "O", "O", "O", "O", "Ce", "Ce", "Ce", "Ce", "Ce", "Ce", "Ce", "Ce", "Ce", "O", "O", "O", "O", "O", "O", "O", "O", "O", "O", "O", "O", "O", "O", "O", "O", "O", "O", "Ce", "Ce", "Ce", "Ce", "Ce", "Ce", "Ce", "Ce", "Ce", "O", "O", "O", "O", "O", "O", "O", "O", "O", "Sn", "Sn", "Sn", "Sn", "Sn", "Sn", "Sn", "Sn", "Sn", "Sn", "Sn", "Sn", "Sn", "Sn", "Sn", "Sn", "Sn", "Sn", "Sn", "Sn", "Sn", "Sn", "Sn", "Sn", "Sn", "Sn", "Sn", "Sn", "Sn", "Sn", "Sn", "Sn", "Sn", "Sn", "Sn", "Sn", "Sn", "Sn", "Sn", "Sn", "Sn", "Sn", "Sn", "Sn", "Sn", "Sn", "Sn", "Sn"], "positions_angstrom": [[-0.001, 8.852, 5.5], [1.915, 12.172, 5.5], [-3.835, 8.852, 5.5], [1.915, 5.532, 5.5], [3.832, 8.852, 5.5], [-1.918, 5.532, 5.5], [-1.918, 12.172, 5.5], [5.748, 5.532, 5.5], [-0.001, 2.213, 5.5], [-1.918, 7.746, 6.263], [-0.002, 11.066, 6.263], [1.915, 14.385, 6.263], [-0.002, 4.426, 6.263], [1.915, 7.746, 6.263], [3.832, 11.066, 6.263], [-3.835, 11.066, 6.263], [3.832, 4.426, 6.263], [5.748, 7.746, 6.263], [3.832, 13.278, 7.05], [-1.918, 9.959, 7.05], [-0.001, 13.278, 7.05], [5.749, 9.959, 7.05], [-0.001, 6.639, 7.05], [1.915, 9.959, 7.05], [7.665, 6.639, 7.05], [1.915, 3.319, 7.05], [3.832, 6.639, 7.05], [-1.918, 7.745, 8.576], [-0.001, 11.065, 8.576], [1.915, 14.385, 8.576], [-0.001, 4.426, 8.576], [1.915, 7.745, 8.576], [3.832, 11.065, 8.576], [-3.834, 11.065, 8.576], [3.832, 4.426, 8.576], [5.749, 7.745, 8.576], [-3.833, 6.639, 9.373], [-1.917, 9.959, 9.373], [0.0, 13.279, 9.373], [-1.917, 3.32, 9.373], [0.0, 6.639, 9.373], [1.917, 9.959, 9.373], [0.0, 0.0, 9.373], [1.917, 3.32, 9.373], [3.833, 6.639, 9.373], [0.004, 8.867, 10.217], [1.916, 12.175, 10.241], [-3.833, 8.85, 10.227], [1.904, 5.514, 10.236], [3.818, 8.845, 10.209], [-1.913, 5.532, 10.231], [-1.903, 12.168, 10.233], [5.746, 5.524, 10.216], [0.009, 2.228, 10.231], [3.818, 13.276, 11.826], [-1.908, 9.969, 11.812], [0.0, 13.269, 11.83], [5.715, 9.922, 11.776], [-0.002, 6.688, 11.782], [1.934, 9.965, 11.817], [7.647, 6.646, 11.792], [1.968, 3.274, 11.826], [3.833, 6.642, 11.79], [0.003, 8.852, 12.473], [1.929, 12.181, 12.522], [-3.846, 8.848, 12.481], [1.879, 5.498, 12.497], [3.827, 8.844, 12.469], [-1.874, 5.518, 12.494], [-1.902, 12.158, 12.522], [5.737, 5.541, 12.465], [-0.002, 2.25, 12.505], [-1.938, 7.774, 13.508], [0.055, 11.05, 13.544], [1.867, 14.424, 13.552], [-0.014, 4.429, 13.26], [1.912, 7.718, 13.508], [3.899, 11.046, 13.536], [-3.843, 10.99, 13.533], [3.842, 4.462, 13.528], [5.745, 7.756, 13.554], [-1.916, 14.806, 15.646], [-0.486, 17.771, 15.638], [-3.22, 22.441, 16.652], [2.991, 20.106, 15.94], [-0.012, 24.936, 15.584], [2.325, 27.005, 15.586], [1.348, 14.923, 15.605], [3.48, 17.138, 15.612], [-1.225, 20.681, 15.561], [5.888, 18.588, 16.709], [1.217, 22.377, 16.279], [-3.704, 17.604, 15.64], [-0.74, 13.212, 19.101], [1.522, 15.198, 18.933], [-2.578, 18.646, 18.831], [4.056, 17.215, 18.886], [-0.128, 21.132, 18.851], [2.302, 23.318, 18.906], [-2.57, 15.555, 18.859], [0.374, 17.945, 18.746], [-4.208, 21.17, 19.026], [2.779, 19.96, 18.841], [-1.424, 23.98, 18.602], [1.099, 26.006, 18.826], [-1.858, 15.906, 21.773], [0.697, 18.119, 21.773], [-3.456, 21.992, 21.773], [3.252, 20.332, 21.773], [-0.9, 24.205, 21.773], [1.655, 26.418, 21.773], [0.857, 14.523, 21.773], [3.412, 16.736, 21.773], [-0.74, 20.609, 21.773], [5.968, 18.949, 21.773], [1.815, 22.822, 21.773], [-3.296, 18.396, 21.773], [-1.06, 12.863, 24.706], [1.496, 15.076, 24.706], [-2.657, 18.949, 24.706], [4.051, 17.289, 24.706], [-0.102, 21.162, 24.706], [2.454, 23.375, 24.706], [-2.497, 15.353, 24.706], [0.058, 17.566, 24.706], [-4.094, 21.439, 24.706], [2.614, 19.779, 24.706], [-1.539, 23.652, 24.706], [1.016, 25.865, 24.706]]}, "notes_on_the_results": {"warnings": ["The first layer's atoms have moved sideways against one another by 0.8 Å in rms, so that layer has turned or rearranged under the rest of the film, and the results are for that structure. In PET-MAD this placing takes 0.73 J/m² to part, against a median of 0.69 for all 16.", "The ceramic's highest atom, from which the height is taken, is one O that stands 0.31 Å higher than the top of the bare face. It needn't have risen alone."]}, "run_times": ["search of a film's placings with PET-MAD (129 atoms): 154 s on 16 vCPUs (AMD EPYC).", "r²SCAN+rVV10 relaxation of a slab, 3 runs (81 to 129 atoms): 239 to 3,534 s each on 16 vCPUs (AMD EPYC).", "r²SCAN+rVV10 relaxation of a slab, 2 runs (48 atoms): 49 to 523 s each on 16 vCPUs (AMD EPYC).", "r²SCAN+rVV10 levels of a slab (129 atoms): 660 s on 16 vCPUs (AMD EPYC)."]}